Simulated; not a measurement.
{"formula": "Sr2Al7", "space_group": "P-3m1", "property": "optical response and colour of a metal", "method": {"name": "r²SCAN", "program": "dft", "known_error": "In our tests on 21 metals, its reflectance near 633 nm missed the measured one by 4 percentage points in the median, but by 19 to 28 in copper, TiN and AuAl₂, and in an earlier test by 38 in VN."}, "notes": ["The spectrum is that of independent particles, without local fields or spin–orbit coupling. The free electrons' damping isn't calculated, but taken as 0.1 eV. The transitions between bands are smeared by 0.1 eV, and their lifetimes, which would smooth peaks and dips, are left out.", "A reflectance is a flat surface's at normal incidence, and the colour is that of its mirror reflection in daylight. They and ε are means over polarisations. The film is free-standing and has that mean ε, and the sunlight is AM1.5G. The sphere is far smaller than the wavelength, and a value for a range is a mean over photon energy.", "The lowest plasmon is taken as the first energy at which ε₁ rises through zero with an ε₂ under 2, or under 5 if that zero is sharp. The strongest peak of energy loss can lie far higher. Over 8 eV ε₁ often grazes zero, so the plasmon can be many eV wide, and another zero could have counted. Its energy hasn't been tested against measurement."], "structure": {"cell": {"a": 6.033, "c": 6.25}, "sites": [["Sr", "2d", "1/3", "2/3", 0.1319], ["Al", "1a", 0, 0, 0], ["Al", "6i", 0.1745, 0.8255, 0.6577]], "relaxed_in": "r²SCAN", "starting_structure": "a calculated one from the Open Quantum Materials Database"}, "values": {"unscreened_plasma_energy_of_free_electrons_eV": 4.11, "least_unscreened_plasma_energy_over_polarisations_eV": 2.86, "polarisation_of_plasmon_and_onset": "across c", "lowest_plasmon_eV": 12.97, "interband_onset_eV": null, "reflectance_percent": {"450 nm": 66, "550 nm": 67, "633 nm": 67, "650 nm": 67}, "permittivity_at_633_nm": {"ε1": -10, "ε2": 32}, "interband_ε2": {"0.5 eV": 80, "0.75 eV": 60, "1 eV": 48, "1.25 eV": 41, "1.5 eV": 37, "2 eV": 30, "3 eV": 15, "5 eV": 3.3}, "plasmonic_quality_−ε1/ε2_at_633_nm": 0.33, "colour_CIELAB": {"L*": 86, "a*": 0, "b*": 1, "C*": 1}, "sunlight_absorbed_by_an_opaque_piece_percent": 32, "daylight_through_a_10_nm_film_percent": 15, "width_of_hyperbolic_range_eV": 0.0, "absorption_of_a_small_sphere_in_water_um2_per_um3": {"400 to 700 nm": 11, "700 to 1350 nm": 3.2}, "mean_interband_ε2_from_800_to_2500_nm": 51}, "ground_state": {"method": "r²SCAN", "program": "dft", "energy_above_hull_meV_per_atom": 74, "magnetic_order": "none"}, "notes_on_the_results": {"notes": ["The free electrons' plasma energy is 4.11 eV (4.6 across c and 2.9 along c). The plasmon is given for light polarised across c, where the crystal conducts best. With the transitions between bands, the lowest plasmon lies at 12.97 eV, where that polarisation's ε₁ rises through zero and ε₂, with the free electrons' part, is 0.13.", "For light polarised across c, the ε₂ of the transitions between bands is already over 1 at 0.3 eV, the lowest energy that is looked at, so no onset is given. A clear window, in which it stays under 1 just above the plasmon, is looked for only where the plasmon lies under 5 eV.", "The absorption of a small sphere of it in water has no strong, clear peak between 0.5 and 5 eV, but rises to 104 μm² per μm³ by 5 eV. The sphere's plasmon needs ε₁ near −3.5 and a small ε₂.", "From 0.52 eV to 1.82 eV, ε₁ is negative for one polarisation and positive for another. But to count as hyperbolic it has to be larger in size than ε₂ in both, and no such range is 0.05 eV wide. Within that stretch it comes nearest at 1.44 eV, where ε is −17 + 37i across c and 21 + 40i along c."]}, "run_times": {"this_property": ["r²SCAN single point with independent-particle optics (9 atoms, 7×7×7 k-mesh, 88 bands, k·p interpolation between the k-points): 37 s on 4 vCPUs (AMD EPYC)."]}}